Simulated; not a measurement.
{"formula": "KMnPuTe3", "space_group": "P2_1/m", "property": "magnetic ordering temperature, exchange couplings and magnons", "method": {"name": "r²SCAN linear response, with a classical Monte Carlo", "program": "The DFT code and UppASD 6.0.2", "known_error": "On insulators it came within a fifth of the measured ordering temperature for 10 of 16 in our first test, but within a quarter for only 3 of 11 in a second, where it gave 0.5 to 5 times the measured one."}, "notes": ["These values belong to the calculated collinear order, which may well not be the real one, and another order would have others.", "The spins are turned slightly, with all the electrons free to relax, and the energy is mapped on E = −Σ J e·e over pairs of unit vectors, so a positive J favours parallel spins.", "The response is on a k-mesh of 72 points, with 132 empty bands and a smearing of 0.05 eV.", "The Curie–Weiss temperature is much rougher than an ordering temperature, and can have the wrong sign where couplings compete.", "With the same couplings, quantum spins S would have mean-field and Curie–Weiss temperatures (S + 1)/S times as large as these classical ones.", "For Cr, Mn, Fe and Ni, r²SCAN's couplings are about 1.1 to 1.7 times too strong (judging by Alaei et al., arXiv:2504.15764). Classical spins order too low, which partly hides that in the temperature.", "The remaining notes are on the crystal's structure and ground state.", "A partly filled 5f shell has several states in r²SCAN, and a calculation can end in one that is up to 0.1 eV per atom above the lowest, with another gap and another ranking of the magnetic orders.", "The ground state's two gaps alone don't show whether spin–orbit coupling has inverted the bands.", "With moments on an open 5f shell, the gap in r²SCAN+rVV10 was typically one to two thirds of HSE06's in our tests, both without spin–orbit coupling, which may narrow them.", "With spin–orbit coupling a gap in r²SCAN+rVV10 is usually too narrow, unless the bands are inverted, so it needn't be nearer the real one than the gap without.", "r²SCAN+rVV10 can choose the wrong magnetic order, or give one to a crystal that really has none."], "caution": "Some of these results are doubtful; see the notes after them.", "values": {"curie_temperature_K": null}, "structure": {"cell": {"a": 9.53, "b": 4.498, "c": 10.235, "beta": 105.26}, "sites": [["K", "2e", 0.2004, 0.25, 0.2341], ["Mn", "2e", 0.0792, 0.25, 0.5988], ["Pu", "2e", 0.6724, 0.25, 0.1431], ["Te", "2e", 0.1003, 0.25, 0.8651], ["Te", "2e", 0.5445, 0.25, 0.83], ["Te", "2e", 0.7894, 0.25, 0.4727]], "relaxed_in": "r²SCAN+rVV10", "starting_structure": "a calculated one from the Alexandria database"}, "ground_state": {"method": "r²SCAN+rVV10", "program": "dft", "energy_above_hull_meV_per_atom": 10, "magnetic_order": "ferrimagnetic"}, "notes_on_the_results": {"notes": ["Because of the f moments of Pu, none of the figures below is given as a value.", "In this calculation it is an insulator. Its spins are Mn 4.78 and Pu 5.00 μB, with what they induce around them. Spin–orbit coupling is left out, and the functional describes the f moments of Pu badly, so what follows may be far from the truth.", "The chief couplings in meV, each with the first atom's number of such neighbours and how their spins lie: Mn–Mn −71.8 (2 at 3.13 Å, opposed), −13.9 (2 at 4.50 Å, parallel); Mn–Pu −4.4 (1 at 3.79 Å, opposed), +3.9 (1 at 3.79 Å, parallel), +6.5 (0.5 at 5.22 Å, parallel), +3.7 (0.5 at 5.22 Å, opposed), +0.06 to +0.21 (4 at 8.82 Å, half opposed); Pu–Pu +6.6 (2 at 4.40 Å, parallel), +4.3 (1 at 4.50 Å, parallel), −1.6 (1 at 4.50 Å, parallel).", "All of one atom's couplings add up to: Mn +126, Pu +25.7 meV. In such a sum each counts as positive where it favours this order. The model fades them out between 7 and 14 Å, and each sum is of the faded ones, though the chief couplings are given whole. Pairs that the crystal's symmetry relates have different couplings in this order, which no Heisenberg model on a rigid lattice would give. One cause may be that the order strains the cell, so that the pairs' lengths differ from those listed by up to 0.03 Å. The couplings are therefore averaged for all but the magnons, and then add up to: Mn +117, Pu +15.8 meV. In the model, parallel spins lie 68 meV per spin above this order, with the structure held.", "Cooled in UppASD, the model ends in another collinear order, 2.0 meV per spin below this order. That gain is 5.6% of the cooled state's energy. In that state the Mn–Pu pairs at 5.22 Å that are opposed in this order have a mean cosine of +1.00, and the Mn–Pu pairs at 8.16 Å that are parallel in this order have a mean cosine of −1.00.", "In a classical Monte Carlo (UppASD) the cooled state orders at 37 K, against 453 K in mean field. That state isn't the collinear order that was calculated. In one direction its order has next to no stiffness, since its layers or chains are hardly coupled or since couplings cancel, and a lone layer or chain of such spins never quite orders. So the Monte Carlo's figure is only an estimate: the temperature at which the order spreads across the finite sample that was simulated, or across one of its layers. Whether and where the real crystal orders would depend on its anisotropy and on quantum fluctuations, which are left out. The Curie–Weiss temperature is −253 K for these classical spins. In a ferrimagnet the Curie–Weiss temperature describes only the susceptibility far above the transition, and says little about the transition itself.", "The remaining notes are on the crystal's structure and ground state.", "The ground state's moments on plutonium are the spins alone, without the orbital moments that spin–orbit coupling brings. The real moments on plutonium, and their order, may be quite different, or they may vanish.", "In its magnetic order, a distortion shifts atoms by up to 0.02 Å, which is averaged out in the structure that is given."]}, "run_times": {"this_property": ["r²SCAN single point (12 atoms, 36 k-points, spin-polarised, light settings): 4.5 min on 4 vCPUs (Intel Xeon).", "r²SCAN single point with exchange couplings (12 atoms, 72 k-points, spin-polarised): 13 min on 32 vCPUs (Intel Xeon).", "UppASD, classical Heisenberg Monte Carlo temperature scan with the model's ground state and spin waves (4 spins and 214 couplings per cell, supercells of some thousands of spins): 29 s on 16 vCPUs (AMD EPYC).", "Together these used 7.5 vCPU-hours."]}}